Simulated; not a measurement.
{"formula": "CaGaNbO5", "space_group": "C2/c", "property": "electronic permittivity and Born charges", "method": {"name": "HSE06 perturbation theory, with the ions held, on the structure from r²SCAN", "program": "dft", "known_error": "In our tests of HSE06 on 19 crystals without moments, the electronic permittivity was typically 2% from the measured one, and at worst 35% too low."}, "notes": ["The indices and the reflectance, at normal incidence, hold well below the gap and above the vibrations, and the polarisability is by Clausius and Mossotti's relation. A single permittivity is a mean over directions, and the single index and the reflectance follow from the mean electronic permittivity. The principal indices are listed lowest first, and the birefringence is their spread.", "Tensors have x along a and y in the plane of a and b, and a Born tensor is that of the atom at its site's listed position, with a row for each direction of the field. An element's sites are numbered in the structure's order.", "The remaining notes are on the crystal's structure and ground state.", "In a wide-gap oxide of Ti, V, Nb, Ta, Mo or W, the gap in r²SCAN is typically 0 to 15% below the measured edge of absorption, by our tests."], "caution": "Some of these results are doubtful; see the notes after them.", "structure": {"cell": {"a": 6.75, "b": 9.074, "c": 7.417, "beta": 114.17}, "sites": [["Ca", "4e", 0, 0.3299, 0.25], ["Ga", "4e", 0, 0.6841, 0.25], ["Nb", "4a", 0, 0, 0], ["O", "4e", 0, 0.0715, 0.25], ["O", "8f", 0.1066, 0.2025, 0.6058], ["O", "8f", 0.1934, 0.4464, 0.9195]], "relaxed_in": "r²SCAN", "starting_structure": "a calculated one from the Alexandria database"}, "values": {"electronic_permittivity": 3.92, "refractive_index": 1.98, "principal_refractive_indices": [1.953, 1.96, 2.022], "birefringence": 0.069, "reflectance_below_the_gap": 0.108, "electronic_polarisability_Å3_per_formula_unit": 12.2, "electronic_permittivity_tensor": [[3.85, 0, -0.04], [0, 3.81, 0], [-0.04, 0, 4.08]], "born_charges_e": [{"site": "Ca", "mean": 2.48, "tensor": [[2.58, 0, 0.29], [0, 2.64, 0], [0.34, 0, 2.22]]}, {"site": "Ga", "mean": 3.17, "tensor": [[2.96, 0, 0.7], [0, 3.56, 0], [-0.19, 0, 3.0]]}, {"site": "Nb", "mean": 7.09, "tensor": [[6.96, -0.09, -1.01], [0.46, 6.1, -0.06], [-0.14, 0.77, 8.21]]}, {"site": "O1", "mean": -3.04, "tensor": [[-1.93, 0, 1.84], [0, -1.84, 0], [1.89, 0, -5.36]]}, {"site": "O2", "mean": -2.35, "tensor": [[-1.81, 0.1, 0.09], [-0.12, -3.18, -0.79], [0.02, -0.89, -2.06]]}, {"site": "O3", "mean": -2.5, "tensor": [[-3.48, -0.69, -0.99], [-0.91, -2.05, -0.37], [-0.97, -0.39, -1.98]]}]}, "ground_state": {"method": "r²SCAN", "program": "dft", "energy_above_hull_meV_per_atom": 29, "magnetic_order": "none"}, "notes_on_the_results": {"notes": ["The structure's stability wasn't tested in HSE06. In r²SCAN a vibration at Γ is imaginary, at 78i cm⁻¹."]}, "run_times": {"this_property": ["HSE06 single point (16 atoms, 16 k-points): 6 s on 16 vCPUs (Intel Xeon).", "HSE06 DFPT permittivity and Born charges with their ground state (16 atoms, 16 k-points, further k-points of its own for the field's response): 65 s on 16 vCPUs (Intel Xeon).", "Together these used 19 vCPU-minutes."]}}